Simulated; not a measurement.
{"formula": "In2Se2S", "space_group": "C2/m", "property": "Bader charges", "method": {"name": "r²SCAN+rVV10, with Bader's analysis of the density", "program": "our DFT code", "known_error": "In our tests on over 100 crystals, our DFT code's and VASP's mean charges of an element differed by 0.01 e in the median, and by about 0.3 e at most, in perchlorates, where our DFT code's match a calculation with all the electrons."}, "notes": ["Sites are numbered by element in the order of the structure's list, and are given only where an element's atoms differ by 0.05 e or more.", "A Bader charge is not an oxidation state: in a salt it's usually smaller, and in an alloy it also counts how the atoms share the space.", "Our own script averages the atoms' charges, and gives any maximum of the density on a bond between two like atoms of a non-metal or metalloid to those atoms.", "The remaining notes are on the crystal's structure and ground state.", "The gap in r²SCAN+rVV10 is typically 20 to 30% too narrow, by our tests."], "caution": "The crystal's structure or ground state is in some doubt; see the notes after the results.", "values": {"mean_charges_e": {"In": 1.25, "Se": -0.75, "S": -1.01}, "charges_of_unlike_sites_e": {"In1": 1.17, "In2": 1.34}, "mean_basin_volumes_Å3": {"In": 18.7, "Se": 33.6, "S": 30.9}}, "structure": {"cell": {"a": 20.118, "b": 3.967, "c": 6.797, "beta": 88.14}, "sites": [["In", "4i", 0.1189, 0, 0.4444], ["In", "4i", 0.3357, 0, -0.0011], ["Se", "4i", 0.1009, 0, 0.8141], ["Se", "4i", 0.4396, 0, 0.7226], ["S", "4i", 0.2209, 0, 0.2099]], "relaxed_in": "r²SCAN+rVV10", "starting_structure": "a calculated one from the Alexandria database"}, "ground_state": {"method": "r²SCAN+rVV10", "program": "our DFT code", "energy_above_hull_meV_per_atom": 45, "magnetic_order": "none"}, "notes_on_the_results": {"notes": ["The remaining notes are on the crystal's structure and ground state.", "The crystal's relaxation moved far from the starting structure."]}, "run_times": {"this_property": ["Our DFT code, r²SCAN+rVV10 single point with Bader charges (10 atoms, 144 k-points): 11 s on 16 vCPUs (AMD EPYC)."]}}